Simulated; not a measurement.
{"formula": "Ba3SrMg4F16", "space_group": "Cm", "property": "band gap", "method": {"name": "HSE06, without phonons or spin–orbit coupling, but for the values that name the coupling", "program": "dft"}, "notes": ["Whether the gap is direct is left open, since the calculated cell is nearly 2 copies of a smaller one, whose bands it folds together."], "values": {"band_gap_eV": 9.12, "gap_type": null, "least_direct_gap_eV": null, "band_gap_with_spin_orbit_eV": 9.12}, "structure": {"cell": {"a": 18.437, "b": 4.078, "c": 11.54, "beta": 128.23}, "sites": [["Ba", "2a", 0, 0, 0], ["Ba", "2a", 0.0045, 0, 0.5017], ["Ba", "2a", 0.2978, 0, 0.0508], ["Sr", "2a", 0.3107, 0, 0.5657], ["Mg", "2a", 0.5651, 0, 0.7959], ["Mg", "2a", 0.5645, 0, 0.2948], ["Mg", "2a", 0.7357, 0, 0.2246], ["Mg", "2a", 0.7368, 0, 0.7118], ["F", "2a", 0.0662, 0, 0.2939], ["F", "2a", 0.0724, 0, 0.7984], ["F", "2a", 0.2303, 0, 0.212], ["F", "2a", 0.2334, 0, 0.6995], ["F", "2a", 0.4524, 0, 0.5863], ["F", "2a", 0.4513, 0, 0.0855], ["F", "2a", 0.4791, 0, 0.8396], ["F", "2a", 0.482, 0, 0.3459], ["F", "2a", 0.6193, 0, 0.1908], ["F", "2a", 0.6258, 0, 0.6991], ["F", "2a", 0.6745, 0, 0.0031], ["F", "2a", 0.676, 0, 0.4977], ["F", "2a", 0.8095, 0, 0.4383], ["F", "2a", 0.8153, 0, 0.9257], ["F", "2a", 0.846, 0, 0.2355], ["F", "2a", 0.8474, 0, 0.7217]], "relaxed_in": "r²SCAN", "starting_structure": "a calculated one from the Materials Project"}, "ground_state": {"method": "r²SCAN", "program": "dft", "energy_above_hull_meV_per_atom": 14, "band_gap_eV": 7.8, "magnetic_order": "none"}, "notes_on_the_results": {"notes": ["Spin–orbit coupling doesn't change the gap in r²SCAN on this structure, and so is taken not to change HSE06's."], "on_the_method": {"known_error": "In our tests on 19 halides to which it gave over 6 eV, HSE06 was 2 eV narrower than the measured gap on average."}}, "run_times": {"this_property": ["HSE06 single point with band energies (24 atoms, 24 k-points, bands at 4 k-points): 34 s on 16 vCPUs (AMD EPYC).", "r²SCAN+SOC single point with band energies (24 atoms, 24 k-points, with a search for the band edges over many further k-points): 1.8 min on 16 vCPUs (AMD EPYC).", "Together these used 37 vCPU-minutes.", "Of these, the runs added for a study of the band edges with spin–orbit coupling (methods run: r²SCAN+SOC) used 28 vCPU-minutes.", "A calculation may also rest on runs that weren't added for it."]}}